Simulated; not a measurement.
{"formula": "Ba3ZnNb2O9", "space_group": "P-3m1", "property": "lattice thermal conductivity", "of": {"temperature_K": 300}, "method": {"name": "the phonons' Boltzmann equation with three-phonon, four-phonon and isotope scattering, and wave-like tunnelling between branches, on forces from r²SCAN", "program": "The DFT code, phono3py 4.13 and FourPhonon 1.3, with our own scripts for the force constants", "known_error": "In our test of r²SCAN near 300 K on 44 crystals that are bonded in three dimensions, it lay typically 13% above single crystals' measured values and 50% above polycrystals', and one in ten was off by a factor of 2."}, "notes": ["The crystal is taken as perfectly ordered, and any mixing of its elements on one kind of site, as in a solid solution, would usually lower the conductivity, and greatly if their masses differ widely.", "The conductivity is a mean over directions, for the perfect lattice as it is at 0 K, whether or not that survives to this temperature.", "The force constants were fitted to the forces in 84 randomly displaced supercells, with Born charges found by perturbation theory with r²SCAN.", "The strongest bonds set the cubic forces' share, which says little of a loosely held atom.", "The carriers' medians are weighted by the heat that each mode carries, and that of the free path needn't be the product of the other two. These medians follow whichever modes still carry the heat, so more scattering can raise them.", "Branches are counted from the lowest at each wavevector.", "The phonons' mesh has 567 wavevectors, and a listed mode's share of the heat is that of all its equivalent wavevectors together. The modes nearest Γ also stand for the longer waves that the mesh misses, so their shares, and those of the lowest frequencies, depend on the mesh.", "Tunnelling between branches is in the conductivity, and is left out of the shares of the heat and of the medians.", "The grains' walls are taken to scatter every phonon. The values by axis within one grain have the bulk crystal's tunnelling.", "An element's sites are numbered in the order in which the structure lists them.", "Wavevectors q are in the reciprocal axes of the conventional cell.", "The remaining notes are on the crystal's structure and ground state.", "In a wide-gap oxide of Ti, V, Nb, Ta, Mo or W, the gap in r²SCAN is typically 0 to 15% below the measured edge of absorption, by our tests."], "values": {"conductivity_W_per_m_K": 3.8, "conductivity_by_axis_W_per_m_K": {"a": 4.0, "b": 4.0, "c": 3.5}, "isotopically_pure_conductivity_W_per_m_K": 3.8, "conductivity_in_100_nm_grains_W_per_m_K": 3.1, "conductivity_by_axis_within_one_100_nm_grain_W_per_m_K": {"a": 3.2, "b": 3.2, "c": 2.7}, "frequency_below_which_heat_is_carried_in_100_nm_grains_cm-1": {"50%": 95, "90%": 326}, "percent_of_heat_by_the_lowest_three_branches_in_100_nm_grains": 48, "lattice_thermal_diffusivity_mm2_per_s": 1.5, "isochoric_heat_capacity_MJ_per_m3_K": 2.48, "heat_carriers": {"median_free_path_nm": 12, "median_speed_km_per_s": 2.7, "median_lifetime_ps": 4.6, "percent_of_heat_capacity_that_carries_half_the_heat": 1.3}, "frequency_below_which_heat_is_carried_cm-1": {"50%": 73, "90%": 301}, "percent_of_heat_by_frequency_cm-1": {"0 to 50": 34, "50 to 100": 28, "100 to 150": 9, "150 to 200": 11, "200 to 250": 5, "250 to 300": 3, "300 to 350": 4, "350 to 400": 3, "over 400": 3}, "percent_of_heat_by_branch": {"1": 14, "2": 21, "3": 24, "4": 1, "5": 1, "6": 1, "7 to 45": 38}, "modes_that_carry_the_most_heat": [{"branch": 3, "at": "q = (1/9, 0, 0)", "equivalent_wavevectors": 6, "frequency_cm-1": 46, "speed_km_per_s": 6.0, "lifetime_ps": 19, "percent_of_heat": 8.0}, {"branch": 3, "at": "q = (0, 0, 1/7)", "equivalent_wavevectors": 2, "frequency_cm-1": 43, "speed_km_per_s": 6.2, "lifetime_ps": 28, "percent_of_heat": 4.2}, {"branch": 2, "at": "q = (1/9, 0, 0)", "equivalent_wavevectors": 6, "frequency_cm-1": 25, "speed_km_per_s": 3.4, "lifetime_ps": 27, "percent_of_heat": 3.6}, {"branch": 3, "at": "q = (1/9, 0, 1/7)", "equivalent_wavevectors": 6, "frequency_cm-1": 60, "speed_km_per_s": 5.5, "lifetime_ps": 12, "percent_of_heat": 3.5}, {"branch": 1, "at": "q = (0, 1/9, 1/7)", "equivalent_wavevectors": 6, "frequency_cm-1": 36, "speed_km_per_s": 3.3, "lifetime_ps": 26, "percent_of_heat": 2.8}, {"branch": 2, "at": "q = (0, 1/9, 1/7)", "equivalent_wavevectors": 6, "frequency_cm-1": 36, "speed_km_per_s": 3.4, "lifetime_ps": 25, "percent_of_heat": 2.8}, {"branch": 2, "at": "q = (1/9, 0, 1/7)", "equivalent_wavevectors": 6, "frequency_cm-1": 36, "speed_km_per_s": 3.5, "lifetime_ps": 21, "percent_of_heat": 2.5}, {"branch": 3, "at": "q = (0, 1/9, 1/7)", "equivalent_wavevectors": 6, "frequency_cm-1": 55, "speed_km_per_s": 5.3, "lifetime_ps": 7.0, "percent_of_heat": 1.9}], "heat_capacity_weighted_anharmonic_linewidth_percent_of_frequency": 2.5, "cubic_forces_at_classical_thermal_displacements_percent_of_harmonic": 14, "four_phonon_percent_of_heat_carrying_phonons_scattering": 9, "tunnelling_percent_of_conductivity": 14}, "structure": {"cell": {"a": 5.789, "c": 7.11}, "sites": [["Ba", "1a", 0, 0, 0], ["Ba", "2d", "1/3", "2/3", 0.3352], ["Zn", "1b", 0, 0, 0.5], ["Nb", "2d", "1/3", "2/3", 0.8227], ["O", "3e", 0.5, 0, 0], ["O", "6i", 0.1722, 0.8278, 0.6757]], "relaxed_in": "r²SCAN", "starting_structure": "a calculated one from the Materials Project"}, "ground_state": {"method": "r²SCAN", "program": "dft", "energy_above_hull_meV_per_atom": 0, "magnetic_order": "none"}, "notes_on_the_results": {"notes": ["The conductivity would be 9% higher without four-phonon scattering, and unchanged in the relaxation-time approximation.", "Our own correction for the longest sound waves, which phono3py's mesh samples poorly, gives 11% of the conductivity.", "Tunnelling isn't calculated again for the mean values without four-phonon scattering, with one isotope of each element and in grains, but is held at 0.53 W/(m K).", "By the fitted force constants, the lowest optical mode at Γ is 96 cm⁻¹, moving the atoms mostly along c, with 92% of its kinetic energy on Ba (64% on Ba1 and 27% on Ba2); and the lowest mode of the waves that double the cell, at A, is 56 cm⁻¹, moving the atoms mostly perpendicular to c, with 60% of its kinetic energy on Ba (33% on Ba1 and 27% on Ba2), 26% on Nb and 14% on O.", "A separate calculation of its harmonic spectrum, by frozen waves, found no imaginary mode at its own wavevectors."]}, "run_times": {"this_property": ["Drawing of randomly displaced supercells: 3 s on 4 vCPUs (Intel Xeon).", "r²SCAN single point, 72 runs: from 8 s (60 atoms, 6 k-points) to 22 s (75 atoms, 9 k-points) on 16 vCPUs (AMD EPYC), summing to 16 min.", "r²SCAN single point, 16 runs (45 atoms): from 14 s to 37 s (both of those: 2×2×2 k-mesh) on 4 vCPUs (AMD EPYC), summing to 6.1 min.", "r²SCAN DFPT permittivity and Born charges with their ground state (15 atoms, 4×4×4 k-mesh, further k-points of its own for the field's response): 10 s on 16 vCPUs (AMD EPYC).", "phono3py and FourPhonon, phonon Boltzmann transport with three-phonon scattering and randomly sampled four-phonon processes, after a fit of force constants to given forces (15 atoms, 567 three-phonon q-points): 4.8 min on 16 vCPUs (AMD EPYC).", "Together these used 5.9 vCPU-hours."]}}